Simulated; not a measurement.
{"formula": "Rb2MgPu2Se6", "space_group": "C2/m", "property": "refractive index and optical absorption", "method": {"name": "r²SCAN+rVV10 by independent particles, moved to HSE06's gap, without excitons, local fields, phonons or spin–orbit coupling", "program": "dft", "known_error": "We have no test on magnets, and in our tests on 54 other crystals with direct gaps over 1.2 eV, it missed the refractive index measured below the gap by 3% on average."}, "notes": ["Spin–orbit coupling, which is left out, splits a partly filled f shell, and may change the gap and this spectrum markedly.", "The onsets share the error of HSE06's gap. We have no test on such magnets, and in our tests on four magnetic dioxides of actinides HSE06 missed the measured gap by 0.3 eV on average.", "The remaining notes are on the crystal's structure and ground state.", "A partly filled 5f shell has several states in r²SCAN, and a calculation can end in one that is up to 0.1 eV per atom above the lowest, with another gap and another ranking of the magnetic orders.", "r²SCAN puts the filled 5f levels of plutonium too high and the empty ones too low, so the real gap may be much wider than r²SCAN's.", "With spin–orbit coupling a gap in r²SCAN+rVV10 is usually too narrow, so it needn't be nearer the real one than the gap without.", "r²SCAN+rVV10 can choose the wrong magnetic order, or give one to a crystal that really has none."], "caution": "Some of these results are doubtful; see the notes after them.", "structure": {"cell": {"a": 7.18, "b": 12.15, "c": 8.341, "beta": 105.75}, "sites": [["Rb", "4g", 0, 0.1667, 0], ["Mg", "2c", 0, 0, 0.5], ["Pu", "4h", 0, 0.3336, 0.5], ["Se", "4i", 0.2655, 0, 0.3095], ["Se", "8j", 0.2293, 0.1659, 0.6898]], "relaxed_in": "r²SCAN+rVV10", "starting_structure": "a calculated one from the Alexandria database"}, "values": {"refractive_index_at_long_wavelengths": 2.48, "electronic_permittivity": 6.14, "refractive_index_at_589_nm": 2.56, "refractive_index_at_589_nm_by_polarisation": {"at 3° from c": 2.28, "along b": 2.65, "nearly perpendicular to the bc plane": 2.73}, "birefringence_at_long_wavelengths": 0.507, "birefringence_at_589_nm": 0.452, "abbe_number": null, "onset_of_direct_absorption_at_1_per_μm_eV": 1.52, "onset_above_band_gap_eV": 0.2, "onset_of_direct_absorption_at_10_per_μm_eV": 1.62, "direct_absorption_at_589_nm_per_μm": 8.7, "efficiency_of_an_ideal_solar_cell_0.5_μm_thick_by_direct_absorption_percent": 27.4}, "ground_state": {"method": "r²SCAN+rVV10", "program": "dft", "energy_above_hull_meV_per_atom": 57, "magnetic_order": "ferromagnetic"}, "notes_on_the_results": {"notes": ["Every transition is moved up by 0.86 eV, which makes the least direct gap 1.35 eV, as in HSE06. The band gap in HSE06 is 1.32 eV, and without phonons nothing is absorbed between the two.", "The transition across r²SCAN+rVV10's least direct gap, at Γ, is forbidden or nearly so: its Kane energy 2|p|²/m is under 0.01 eV. The first transition at that point whose mean Kane energy is 1 eV or more lies 2.82 eV higher.", "Some polarisation reaches 1 per μm at 1.50 eV, and at 1.86 eV all of them do, a spread of 0.36 eV. The first polarisation lies along b and the last perpendicular to the ab plane, 90° apart.", "Up to 8 eV, the mean ε₂, smoothed by 0.1 eV, has peaks of 3.4 at 1.8 eV, 3.0 at 2.6 eV, 5.2 at 4.5 eV and 4.2 at 5.6 eV.", "Light of 589 nm lies above the direct gap, so the index there is the real part of a complex one, which we haven't tested and which can change fast with the wavelength. The mean index doesn't rise from 656 nm to 486, where it is 2.53 and 2.43, so it has no Abbe number.", "Sunlight (AM1.5G) offers 35.5 mA/cm² above the band gap of 1.32 eV, of which a film 500 nm thick on a mirror, with no reflection at its front, absorbs 29.3. With only the radiative loss of a perfect absorber with that gap, a film's efficiency would be 27.4%. That is as uncertain as the absorption near the edge.", "The shift exceeds the gap that it corrects, so the strength of the absorption near the edge is uncertain. Where that absorption is strong, the index is uncertain too, even at long wavelengths. In a magnet one shift for all transitions is crude, and those within an ion's own shell, which colour many such crystals, are missing. With Pu, spin–orbit coupling could lower the edge by anything from almost nothing to about 1.2 eV, and no value from this spectrum is corrected for that. If p, d or f levels of Pu form a band edge, spin–orbit coupling mixes them, which can brighten a weak or forbidden transition, though not one that parity forbids, and can shrink the spread between polarisations. r²SCAN+rVV10 misplaces the f levels of Pu, so the transitions from or to them are unreliable.", "The remaining notes are on the crystal's structure and ground state.", "The ground state's moments on plutonium are the spins alone, without the orbital moments that spin–orbit coupling brings. The real moments on plutonium, and their order, may be quite different, or they may vanish."]}, "run_times": {"this_property": ["HSE06 single point with band energies, 2 runs (11 atoms, 3×3×3 k-mesh, bands at 6 k-points, spin-polarised): 12 min each on 16 vCPUs (Intel Xeon).", "PBEsol+U single point, 2 runs (11 atoms, 8 k-points, spin-polarised): 28 s to 4.5 min each on 4 vCPUs (Intel Xeon).", "PBEsol+U search for the lowest filling of the orbitals (11 atoms, 8 k-points, spin-polarised, light settings): 7.6 min on 4 vCPUs (Intel Xeon).", "r²SCAN+rVV10 single point with independent-particle optics, 2 runs (11 atoms, 144 k-points, spin-polarised): 91 s (1 k-point for the optics, 39 empty bands) and 20 min (85 empty bands, k·p interpolation between the k-points) on 16 vCPUs (Intel Xeon).", "Together these used 13 vCPU-hours."]}}